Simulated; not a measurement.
{"material": "amorphous Ca₃₁Al₂₈Si₂₂Ge₁₉ oxide", "family": "silicate glasses and oxynitrides", "design": {"base": "Si", "second": "Ca", "second_percent": 31, "third": "Ge", "third_percent": 19, "fourth": "Al", "fourth_percent": 28, "nitrogen": 0}, "nominal_atomic_percent": {"Al": 10.98, "Ca": 12.16, "Ge": 7.45, "O": 60.78, "Si": 8.63}, "method": "One cell of this glass, which learned potentials quenched from the melt and DFT then relaxed. One cell's values scatter about the glass's. Springs kept the hot anions from pairing. So fast a quench leaves more disorder than a real glass has, and the composition may really crystallise or unmix. VASP then calculated the cells in r²SCAN+rVV10 at one k-point, without spin. A cell counts as relaxed if no force is over 0.15 eV/Å. A learned potential proposes how the ions follow a strain or a field, and directions in which it slides are pinned. That can leave one cell's modulus a fifth too high. The moduli are Voigt's averages, an upper bound. Neighbours are counted within 1.32 times the cation's usual distance to its three nearest anions, and their means are over the cations. The mean bond length averages each kind of bond's median. The formation energy is from the elements' crystals and molecules, whose runs had their own cutoff and k-meshes, with no correction. The electrons' responses are plain r²SCAN's. The spectrum is of independent electrons on a finer mesh, with the empty bands raised by HSE06's shift. Tauc's line is fitted where α is 30,000 to 200,000 per cm, and no gap is given where it ends well below the cells' lowest transitions. The index is at 633 nm, from ε∞ in a finite field, with that spectrum's dispersion.", "check_against_measurements": {"summary": "Against measurements on dense films and bulk glasses of oxides and oxynitrides, this method's mean error, and its root-mean-square error in a change, were: density 1% low and 5% (45 cases); Young's modulus 18% low and 21% (29 cases); index 1% high and 3% (34 cases); dielectric constant κ 3% low and 37% (76 cases); Tauc gap 13% low and 23% (31 cases, and 1 with no value). Over amorphous materials of all sorts, they were 1% high and 2% for 50 bond lengths, and 1% high and 13% for 53 coordination numbers. No formation energy or thermal conductivity was compared.", "properties": {"density": {"bar": "met", "least_change_taken_as_resolved": "12%"}, "Young's modulus": {"bar": "missed, with an error in a change of 21% (23% among films), against a bar of 11% and 64% for predicting no change", "least_change_taken_as_resolved": "26%"}, "refractive index": {"bar": "missed, with an error in a change of 4.1% among films, against a bar of 3.5% and 19% for predicting no change", "least_change_taken_as_resolved": "7%"}, "dielectric constant κ": {"bar": "missed, with an error in a change of 37% (45% among films), against a bar of 15% and 90% for predicting no change", "least_change_taken_as_resolved": "45%"}, "Tauc gap": {"bar": "missed, with an error in a change of 23%, against a bar of 9% and 39% for predicting no change", "least_change_taken_as_resolved": "26%"}, "mean bond length": {"bar": "missed, with an error in a change of 2.7% among films, against a bar of 2% and 22% for predicting no change", "least_change_taken_as_resolved": "4%"}, "mean coordination number": {"bar": "missed, with an error in a change of 13% (15% among films), against a bar of 10% and 69% for predicting no change", "least_change_taken_as_resolved": "17%"}}}, "atoms_in_the_cell": {"Al": 10, "Ca": 12, "Ge": 7, "O": 59, "Si": 9}, "density_g_per_cm3": 3.231, "youngs_modulus_gpa": 79.712, "mean_coordination": 4.947, "mean_bond_length_angstrom": 2.003, "formation_energy_ev_per_atom": -2.938, "bulk_modulus_gpa": 54.202, "shear_modulus_gpa": 31.761, "failures": [], "structure_from_the_learned_potential": {"cubic_cell_side_angstrom": 10.901, "positions_angstrom": {"Al": [[6.921, 7.705, 8.58], [2.343, 9.504, 0.685], [0.25, 1.668, 7.997], [7.224, 0.1, 1.182], [2.412, 3.481, 1.136], [4.921, 8.722, 1.778], [4.029, 4.028, 6.74], [4.253, 7.166, 7.271], [9.095, 1.601, 10.447], [4.054, 6.825, 10.378]], "Ca": [[5.175, 6.998, 4.45], [3.291, 0.425, 8.89], [10.099, 9.673, 2.551], [5.712, 2.922, 3.566], [0.475, 4.606, 6.282], [1.127, 2.511, 4.082], [1.338, 7.734, 5.146], [9.056, 8.563, 5.749], [9.044, 3.522, 1.87], [0.931, 6.455, 0.704], [10.751, 10.026, 10.023], [5.883, 3.098, 10.262]], "Ge": [[9.273, 4.117, 8.962], [6.984, 4.745, 7.048], [5.523, 5.411, 1.688], [1.94, 8.008, 8.843], [1.028, 0.002, 6.069], [9.227, 6.619, 2.826], [6.299, 10.516, 3.863]], "O": [[6.339, 9.387, 0.887], [6.52, 9.375, 8.095], [10.681, 6.795, 6.659], [4.494, 1.234, 10.584], [2.661, 0.063, 5.321], [5.282, 9.17, 3.466], [9.91, 0.976, 9.072], [4.26, 3.33, 8.517], [0.402, 1.658, 6.125], [5.172, 0.875, 4.504], [8.527, 4.58, 6.201], [7.412, 7.484, 10.265], [7.872, 3.092, 3.924], [8.349, 7.854, 1.911], [9.833, 5.768, 9.065], [6.625, 4.085, 1.567], [7.508, 4.053, 8.625], [0.097, 9.66, 5.328], [0.618, 0.539, 2.99], [4.755, 0.107, 6.928], [9.986, 5.592, 1.687], [0.905, 2.757, 1.674], [3.611, 2.447, 5.87], [7.447, 1.395, 0.014], [8.67, 9.81, 0.356], [2.933, 6.946, 3.774], [9.287, 3.37, 10.514], [1.485, 0.326, 0.434], [9.933, 1.122, 1.026], [2.309, 4.41, 7.562], [10.144, 7.687, 3.857], [7.794, 10.68, 2.943], [8.711, 7.959, 7.927], [2.564, 7.886, 7.245], [6.701, 6.443, 7.275], [5.816, 3.79, 6.232], [0.177, 7.996, 8.998], [2.328, 5.057, 1.937], [4.749, 5.344, 0.124], [2.391, 6.617, 9.787], [2.403, 9.424, 9.75], [10.391, 3.341, 7.909], [5.74, 7.06, 2.156], [4.918, 7.321, 8.919], [4.954, 8.429, 6.227], [2.372, 3.946, 10.384], [6.93, 9.996, 5.518], [3.717, 10.347, 1.544], [0.819, 8.7, 1.096], [3.661, 8.029, 0.74], [10.257, 4.066, 4.3], [1.839, 2.098, 8.698], [4.551, 4.929, 3.222], [8.128, 5.718, 3.895], [3.574, 2.322, 1.87], [1.054, 10.741, 7.811], [5.771, 0.905, 2.019], [4.189, 5.768, 6.273], [2.16, 4.493, 4.542]], "Si": [[4.015, 0.919, 5.669], [2.646, 3.502, 8.867], [10.032, 7.07, 8.111], [8.693, 4.273, 4.606], [2.907, 5.373, 3.437], [0.597, 1.159, 1.51], [4.307, 0.97, 1.25], [7.715, 8.493, 0.549], [5.807, 9.711, 6.726]]}}, "structure_relaxed_by_dft": {"cubic_cell_side_angstrom": 10.807, "positions_angstrom": {"Al": [[6.837, 7.649, 8.512], [2.329, 9.397, 0.704], [0.236, 1.629, 7.902], [7.184, 0.074, 1.16], [2.389, 3.479, 1.137], [4.867, 8.625, 1.803], [3.967, 4.02, 6.648], [4.193, 7.146, 7.182], [8.996, 1.562, 10.338], [4.026, 6.744, 10.277]], "Ca": [[5.267, 6.938, 4.438], [3.276, 0.429, 8.843], [10.046, 9.568, 2.624], [5.66, 2.92, 3.582], [0.406, 4.586, 6.215], [1.23, 2.522, 4.066], [1.334, 7.618, 5.059], [8.942, 8.474, 5.719], [9.019, 3.406, 1.884], [0.845, 6.358, 0.589], [10.635, 9.937, 9.969], [5.836, 3.073, 10.164]], "Ge": [[9.181, 4.08, 8.896], [6.918, 4.714, 6.961], [5.506, 5.339, 1.667], [1.926, 7.963, 8.749], [1.001, 10.782, 5.968], [9.125, 6.509, 2.802], [6.285, 10.457, 3.826]], "O": [[6.258, 9.297, 0.875], [6.447, 9.345, 8.091], [10.566, 6.759, 6.632], [4.43, 1.254, 10.545], [2.643, 0.041, 5.242], [5.302, 9.072, 3.467], [9.795, 0.943, 8.958], [4.213, 3.322, 8.417], [0.381, 1.638, 6.04], [5.134, 0.885, 4.474], [8.488, 4.497, 6.16], [7.318, 7.35, 10.191], [7.812, 2.967, 3.914], [8.292, 7.792, 1.916], [9.744, 5.731, 9.046], [6.586, 3.996, 1.563], [7.414, 4.033, 8.557], [0.07, 9.549, 5.201], [0.642, 0.551, 2.996], [4.712, 0.173, 6.893], [9.867, 5.497, 1.635], [0.874, 2.757, 1.661], [3.513, 2.465, 5.745], [7.355, 1.375, 10.807], [8.571, 9.71, 0.317], [3.011, 7.0, 3.694], [9.212, 3.319, 10.439], [1.504, 0.33, 0.435], [9.852, 1.074, 1.004], [2.259, 4.402, 7.465], [10.053, 7.536, 3.861], [7.79, 10.577, 2.907], [8.627, 7.952, 7.92], [2.525, 7.86, 7.139], [6.715, 6.434, 7.133], [5.76, 3.748, 6.125], [0.176, 7.925, 8.985], [2.305, 5.073, 1.9], [4.711, 5.257, 0.107], [2.386, 6.538, 9.645], [2.409, 9.351, 9.68], [10.309, 3.31, 7.85], [5.738, 6.991, 2.118], [4.896, 7.243, 8.816], [4.927, 8.406, 6.182], [2.297, 3.924, 10.288], [6.909, 9.956, 5.505], [3.678, 10.237, 1.597], [0.796, 8.607, 1.101], [3.63, 7.936, 0.735], [10.171, 4.012, 4.208], [1.821, 2.072, 8.589], [4.517, 4.896, 3.2], [7.99, 5.61, 3.86], [3.519, 2.307, 1.937], [1.032, 10.608, 7.714], [5.74, 0.871, 2.047], [4.177, 5.744, 6.202], [2.092, 4.619, 4.514]], "Si": [[3.964, 0.932, 5.608], [2.597, 3.492, 8.769], [9.928, 7.033, 8.086], [8.612, 4.177, 4.564], [2.901, 5.423, 3.387], [0.604, 1.148, 1.508], [4.261, 0.957, 1.303], [7.627, 8.387, 0.549], [5.773, 9.686, 6.701]]}}, "run_times": ["melt and quench on the learned potential PET-MAD-S 1.6 (with VASP's single points, to correct its pressure), 6 runs (97 to 102 atoms): 6,548 to 8,408 s each on 4 vCPUs (AMD EPYC).", "r²SCAN+rVV10 relaxation in VASP, 6 runs (97 to 102 atoms): 420 to 1,210 s each on 16 vCPUs (AMD EPYC, Intel Xeon).", "r²SCAN response to a field in VASP, 4 runs (97 to 102 atoms): 1,508 to 2,286 s each on 16 vCPUs (AMD EPYC).", "r²SCAN+rVV10 force constants in VASP, 4 runs (97 to 102 atoms): 1,281 to 1,905 s each on 16 vCPUs (AMD EPYC).", "r²SCAN+rVV10 elastic constants in VASP, 6 runs (97 to 102 atoms): 1,505 to 2,131 s each on 16 vCPUs (AMD EPYC, Intel Xeon).", "HSE06 levels in VASP, 4 runs (97 to 102 atoms): 187 to 340 s each on 16 vCPUs (AMD EPYC).", "r²SCAN optical spectrum in VASP, 4 runs (97 to 102 atoms): 648 to 772 s each on 16 vCPUs (AMD EPYC, Intel Xeon)."]}